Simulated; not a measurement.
{"series": "Responses to fields and strains: AlN with 8 X on cation sites, in a cell of 48 formula units, as a film at +1% strain", "what_changes": "the element X", "about": "These values are gathered from the members' own records, and the series may have further members that aren't given here. A pair of members is compared in the methods that have both. The methods disagree on it if two put it in opposite orders, each by more than any stated margin, and it's otherwise too close to tell if one is within that margin. Signs are counted likewise. A percentage is null where the mean size is within the margin. Agreement between methods doesn't show that they're right.", "quantities": [{"quantity": "the wurtzite phase's static permittivity along c", "methods_and_checks": ["DFT, for one domain at 0 K, from structures that the learned potential PET-MAD proposed. Each functional has its own relaxations. Against measurements, the static permittivity of stress-free cells in r²SCAN+rVV10 had errors of −35 to +15% (9 values) in AlN and its alloys."], "members": [{"member": "Sc", "r²SCAN+rVV10": 11.4, "r²SCAN": 11.4, "PBEsol": 12.22, "LDA": 11.97}, {"member": "B", "r²SCAN+rVV10": 10.09, "r²SCAN": 10.13, "PBEsol": 10.63, "LDA": 10.31}, {"member": "Y", "r²SCAN+rVV10": 11.65, "r²SCAN": 11.69, "PBEsol": 12.5, "LDA": 12.2}, {"member": "Gd", "r²SCAN+rVV10": 11.68, "r²SCAN": 11.73, "PBEsol": 12.5, "LDA": 12.21}, {"member": "La", "r²SCAN+rVV10": 13.24, "r²SCAN": 13.32, "PBEsol": 14.19, "LDA": 13.86}, {"member": "Lu", "r²SCAN+rVV10": 11.08, "r²SCAN": 11.1, "PBEsol": 11.85, "LDA": 11.57}, {"member": "In", "r²SCAN+rVV10": 9.98, "r²SCAN": 10.02, "PBEsol": 10.67, "LDA": 10.34}], "agreement": {"margin": 0.05, "all methods": {"on_each_member's_sign": {"agree": 7, "disagree": 0}, "on_each_pair's_order": {"agree": 19, "disagree": 0, "too_close_to_tell": 2}}, "r²SCAN against r²SCAN+rVV10": {"on_each_member's_sign": {"agree": 7, "disagree": 0}, "on_each_pair's_order": {"agree": 20, "disagree": 0, "too_close_to_tell": 1}, "mean_difference": 0.0386, "mean_absolute_difference_as_percent_of_the_mean_size": 0.3, "mean_absolute_difference_in_changes_between_members_as_percent_of_their_mean_size": 2.2}, "PBEsol against r²SCAN+rVV10": {"on_each_member's_sign": {"agree": 7, "disagree": 0}, "on_each_pair's_order": {"agree": 19, "disagree": 0, "too_close_to_tell": 2}, "mean_difference": 0.777, "mean_absolute_difference_as_percent_of_the_mean_size": 6.9, "mean_absolute_difference_in_changes_between_members_as_percent_of_their_mean_size": 11.8}, "LDA against r²SCAN+rVV10": {"on_each_member's_sign": {"agree": 7, "disagree": 0}, "on_each_pair's_order": {"agree": 19, "disagree": 0, "too_close_to_tell": 2}, "mean_difference": 0.477, "mean_absolute_difference_as_percent_of_the_mean_size": 4.2, "mean_absolute_difference_in_changes_between_members_as_percent_of_their_mean_size": 12.4}}}, {"quantity": "the wurtzite phase's e33, in C/m²", "methods_and_checks": ["DFT, for one domain at 0 K, from structures that the learned potential PET-MAD proposed. Each functional has its own relaxations. Against measurements, the constants e of stress-free cells in r²SCAN+rVV10 had errors of −13 to +24% (14 values) in AlN and its alloys."], "members": [{"member": "Sc", "r²SCAN+rVV10": 2.28, "r²SCAN": 2.2, "PBEsol": 2.39, "LDA": 2.5}, {"member": "B", "r²SCAN+rVV10": 1.51, "r²SCAN": 1.46, "PBEsol": 1.67, "LDA": 1.74}, {"member": "Y", "r²SCAN+rVV10": 1.97, "r²SCAN": 1.92, "PBEsol": 2.12, "LDA": 2.19}, {"member": "Gd", "r²SCAN+rVV10": 1.77, "r²SCAN": 1.73, "PBEsol": 1.92, "LDA": 1.99}, {"member": "La", "r²SCAN+rVV10": 1.33, "r²SCAN": 1.27, "PBEsol": 1.49, "LDA": 1.55}, {"member": "Lu", "r²SCAN+rVV10": 2.09, "r²SCAN": 2.04, "PBEsol": 2.2, "LDA": 2.29}, {"member": "In", "r²SCAN+rVV10": 1.55, "r²SCAN": 1.5, "PBEsol": 1.58, "LDA": 1.64}], "agreement": {"margin": 0.015, "all methods": {"on_each_member's_sign": {"agree": 7, "disagree": 0}, "on_each_pair's_order": {"agree": 20, "disagree": 1}}, "r²SCAN against r²SCAN+rVV10": {"on_each_member's_sign": {"agree": 7, "disagree": 0}, "on_each_pair's_order": {"agree": 21, "disagree": 0}, "mean_difference": -0.0543, "mean_absolute_difference_as_percent_of_the_mean_size": 3.0, "mean_absolute_difference_in_changes_between_members_as_percent_of_their_mean_size": 3.2}, "PBEsol against r²SCAN+rVV10": {"on_each_member's_sign": {"agree": 7, "disagree": 0}, "on_each_pair's_order": {"agree": 20, "disagree": 1}, "mean_difference": 0.124, "mean_absolute_difference_as_percent_of_the_mean_size": 7.0, "mean_absolute_difference_in_changes_between_members_as_percent_of_their_mean_size": 12.0}, "LDA against r²SCAN+rVV10": {"on_each_member's_sign": {"agree": 7, "disagree": 0}, "on_each_pair's_order": {"agree": 20, "disagree": 1}, "mean_difference": 0.2, "mean_absolute_difference_as_percent_of_the_mean_size": 11.2, "mean_absolute_difference_in_changes_between_members_as_percent_of_their_mean_size": 10.4}}}, {"quantity": "the wurtzite phase's d33 with its plane clamped, in pm/V", "methods_and_checks": ["DFT, for one domain at 0 K, from structures that the learned potential PET-MAD proposed. Each functional has its own relaxations. Against measurements, the constants d of stress-free cells in r²SCAN+rVV10 had errors of −22 to +28% (9 values) in AlN and its alloys."], "members": [{"member": "Sc", "r²SCAN+rVV10": 8.82, "r²SCAN": 8.45, "PBEsol": 10.29, "LDA": 10.45}, {"member": "B", "r²SCAN+rVV10": 3.96, "r²SCAN": 3.82, "PBEsol": 4.69, "LDA": 4.68}, {"member": "Y", "r²SCAN+rVV10": 7.2, "r²SCAN": 7.02, "PBEsol": 8.54, "LDA": 8.43}, {"member": "Gd", "r²SCAN+rVV10": 6.21, "r²SCAN": 6.06, "PBEsol": 7.41, "LDA": 7.3}, {"member": "La", "r²SCAN+rVV10": 4.51, "r²SCAN": 4.34, "PBEsol": 5.55, "LDA": 5.46}, {"member": "Lu", "r²SCAN+rVV10": 7.78, "r²SCAN": 7.56, "PBEsol": 9.03, "LDA": 9.01}, {"member": "In", "r²SCAN+rVV10": 4.61, "r²SCAN": 4.47, "PBEsol": 5.05, "LDA": 4.97}], "agreement": {"margin": 0.05, "all methods": {"on_each_member's_sign": {"agree": 7, "disagree": 0}, "on_each_pair's_order": {"agree": 20, "disagree": 1}}, "r²SCAN against r²SCAN+rVV10": {"on_each_member's_sign": {"agree": 7, "disagree": 0}, "on_each_pair's_order": {"agree": 21, "disagree": 0}, "mean_difference": -0.196, "mean_absolute_difference_as_percent_of_the_mean_size": 3.2, "mean_absolute_difference_in_changes_between_members_as_percent_of_their_mean_size": 3.7}, "PBEsol against r²SCAN+rVV10": {"on_each_member's_sign": {"agree": 7, "disagree": 0}, "on_each_pair's_order": {"agree": 20, "disagree": 1}, "mean_difference": 1.07, "mean_absolute_difference_as_percent_of_the_mean_size": 17.3, "mean_absolute_difference_in_changes_between_members_as_percent_of_their_mean_size": 19.1}, "LDA against r²SCAN+rVV10": {"on_each_member's_sign": {"agree": 7, "disagree": 0}, "on_each_pair's_order": {"agree": 20, "disagree": 1}, "mean_difference": 1.03, "mean_absolute_difference_as_percent_of_the_mean_size": 16.7, "mean_absolute_difference_in_changes_between_members_as_percent_of_their_mean_size": 21.6}}}, {"quantity": "the wurtzite phase's thickness coupling kt², in %", "methods_and_checks": ["DFT, for one domain at 0 K, from structures that the learned potential PET-MAD proposed. Each functional has its own relaxations. Against measurements, the coupling of stress-free cells in r²SCAN+rVV10 had errors of −4 to +94% (7 values) in AlN and its alloys."], "members": [{"member": "Sc", "r²SCAN+rVV10": 16.6, "r²SCAN": 15.5, "PBEsol": 18.5, "LDA": 19.8}, {"member": "B", "r²SCAN+rVV10": 6.3, "r²SCAN": 5.8, "PBEsol": 7.7, "LDA": 8.2}, {"member": "Y", "r²SCAN+rVV10": 12.1, "r²SCAN": 11.5, "PBEsol": 14.0, "LDA": 14.6}, {"member": "Gd", "r²SCAN+rVV10": 9.6, "r²SCAN": 9.1, "PBEsol": 11.4, "LDA": 11.8}, {"member": "La", "r²SCAN+rVV10": 4.9, "r²SCAN": 4.5, "PBEsol": 6.2, "LDA": 6.4}, {"member": "Lu", "r²SCAN+rVV10": 14.2, "r²SCAN": 13.5, "PBEsol": 15.9, "LDA": 16.8}, {"member": "In", "r²SCAN+rVV10": 7.5, "r²SCAN": 7.0, "PBEsol": 7.8, "LDA": 8.2}], "agreement": {"margin": 0.15, "all methods": {"on_each_member's_sign": {"agree": 7, "disagree": 0}, "on_each_pair's_order": {"agree": 20, "disagree": 0, "too_close_to_tell": 1}}, "r²SCAN against r²SCAN+rVV10": {"on_each_member's_sign": {"agree": 7, "disagree": 0}, "on_each_pair's_order": {"agree": 21, "disagree": 0}, "mean_difference": -0.614, "mean_absolute_difference_as_percent_of_the_mean_size": 6.0, "mean_absolute_difference_in_changes_between_members_as_percent_of_their_mean_size": 4.7}, "PBEsol against r²SCAN+rVV10": {"on_each_member's_sign": {"agree": 7, "disagree": 0}, "on_each_pair's_order": {"agree": 20, "disagree": 0, "too_close_to_tell": 1}, "mean_difference": 1.47, "mean_absolute_difference_as_percent_of_the_mean_size": 14.5, "mean_absolute_difference_in_changes_between_members_as_percent_of_their_mean_size": 11.5}, "LDA against r²SCAN+rVV10": {"on_each_member's_sign": {"agree": 7, "disagree": 0}, "on_each_pair's_order": {"agree": 20, "disagree": 0, "too_close_to_tell": 1}, "mean_difference": 2.09, "mean_absolute_difference_as_percent_of_the_mean_size": 20.5, "mean_absolute_difference_in_changes_between_members_as_percent_of_their_mean_size": 18.6}}}, {"quantity": "the wurtzite phase's C33, in GPa", "methods_and_checks": ["DFT, for one domain at 0 K, from structures that the learned potential PET-MAD proposed. Each functional has its own relaxations. Against measurements, the stiffness of stress-free cells in r²SCAN+rVV10 had errors of −16 to +14% (19 values) in AlN and its alloys."], "members": [{"member": "Sc", "r²SCAN+rVV10": 258.0, "r²SCAN": 260.0, "PBEsol": 233.0, "LDA": 240.0}, {"member": "B", "r²SCAN+rVV10": 382.0, "r²SCAN": 381.0, "PBEsol": 356.0, "LDA": 372.0}, {"member": "Y", "r²SCAN+rVV10": 274.0, "r²SCAN": 274.0, "PBEsol": 248.0, "LDA": 260.0}, {"member": "Gd", "r²SCAN+rVV10": 286.0, "r²SCAN": 285.0, "PBEsol": 259.0, "LDA": 272.0}, {"member": "La", "r²SCAN+rVV10": 295.0, "r²SCAN": 293.0, "PBEsol": 269.0, "LDA": 283.0}, {"member": "Lu", "r²SCAN+rVV10": 269.0, "r²SCAN": 269.0, "PBEsol": 244.0, "LDA": 254.0}, {"member": "In", "r²SCAN+rVV10": 336.0, "r²SCAN": 335.0, "PBEsol": 313.0, "LDA": 329.0}], "agreement": {"margin": 1.5, "all methods": {"on_each_member's_sign": {"agree": 7, "disagree": 0}, "on_each_pair's_order": {"agree": 21, "disagree": 0}}, "r²SCAN against r²SCAN+rVV10": {"on_each_member's_sign": {"agree": 7, "disagree": 0}, "on_each_pair's_order": {"agree": 21, "disagree": 0}, "mean_difference": -0.429, "mean_absolute_difference_as_percent_of_the_mean_size": 0.3, "mean_absolute_difference_in_changes_between_members_as_percent_of_their_mean_size": 2.8}, "PBEsol against r²SCAN+rVV10": {"on_each_member's_sign": {"agree": 7, "disagree": 0}, "on_each_pair's_order": {"agree": 21, "disagree": 0}, "mean_difference": -25.4, "mean_absolute_difference_as_percent_of_the_mean_size": 8.5, "mean_absolute_difference_in_changes_between_members_as_percent_of_their_mean_size": 2.8}, "LDA against r²SCAN+rVV10": {"on_each_member's_sign": {"agree": 7, "disagree": 0}, "on_each_pair's_order": {"agree": 21, "disagree": 0}, "mean_difference": -12.9, "mean_absolute_difference_as_percent_of_the_mean_size": 4.3, "mean_absolute_difference_in_changes_between_members_as_percent_of_their_mean_size": 8.5}}}]}